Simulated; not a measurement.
{"formula": "C", "space_group": "R-3m", "property": "dilute substitutional solute", "of": {"solute": "Ge"}, "method": {"name": "r²SCAN+rVV10 supercell, relaxed in a fixed cell and corrected for its strain", "program": "dft", "known_error": "In pure non-magnetic metals, plain r²SCAN missed 22 measured heats of solution by 0.13 eV on average and up to 0.5, 32 changes of volume by 0.6 Å³ and up to 3.8, with transition metals' the worst, and 18 bindings with a vacancy by 0.07 eV and up to 0.2, and all three heats at saturation were 0.3 to 0.7 eV too high."}, "notes": ["One atom of Ge took the place of one of C in a supercell of 98 atoms that repeats every 10.0 Å, and the atoms were relaxed in the fixed cell."], "caution": "Some of these results are doubtful; see the notes after them.", "values": {"replaces": "C", "heat_of_solution_from_its_element_eV": 5.71, "heat_of_solution_at_saturation_eV": 5.71, "change_of_volume_Å3_per_solute_atom": 10.3, "strongest_binding_with_a_neighbouring_vacancy_eV": 7.49}, "structure": {"cell": {"a": 2.455, "c": 10.049}, "sites": [["C", "6c", 0, 0, 0.1667]], "relaxed_in": "r²SCAN+rVV10", "starting_structure": "a measured one from the Crystallography Open Database"}, "ground_state": {"method": "r²SCAN+rVV10", "program": "dft", "energy_above_hull_meV_per_atom": 0, "magnetic_order": "none"}, "notes_on_the_results": {"notes": ["Its heat of solution is 5.71 eV, counted from Ge (space group Fd-3m). None of the compounds of Ge that were calculated would form first, so the heat at saturation is the same. The higher the heat at saturation, the less dissolves.", "Relaxing moves the nearest atoms: 3 C by 0.24 Å outwards. The Ge ends 1.04 Å off the site, and as nearest neighbours has 3 C at 1.78 Å. By the cell's stress and the host's bulk modulus, each atom of Ge would swell the crystal by 10.3 Å³, or 117% of a mean atom's volume. For the fixed cell's strain, 0.07 eV has been taken off its energy there. For a large misfit, larger cells changed the heats by up to 0.2 eV in our three tests, and may change them by more. This state has no moments, and no run started with one on the solute.", "Its binding energy with a vacancy of C at 1.42 Å is 7.49 eV, so they attract. There the Ge moves 0.71 Å towards the empty site, which is 50% of the way. That is counted from the solute and the vacancy in cells of their own, with every cell corrected for its strain. The binding of 7.49 eV is counted from cells with net moments of 0.0 μB for the pair, 1.5 for the lone vacancy and 0.0 for the lone Ge, which the real crystal may lack.", "No site between the atoms was calculated. Each cell was relaxed again after the Ge, or a lone vacancy's neighbour, had been pushed 0.3 Å off its place, so that no symmetry could hold it. That lowered the cell's energy by 0.57 eV for the pair with a vacancy of C at 1.42 Å and 0.59 eV for the lone vacancy of C, and the results above are for those forms. A lower form may still have been missed. Zero-point motion and the entropy of vibrations are left out.", "Only the neutral solute was calculated. The host's bands only touch or overlap slightly, so the real crystal may have a gap, and a charged solute may then cost less.", "The remaining notes are on the crystal's structure and ground state.", "The ground state's bands, in r²SCAN+rVV10, touch or overlap only slightly, and that functional can close a real gap."]}, "run_times": {"this_property": ["Choice of a supercell: 3 s on 16 vCPUs (AMD EPYC).", "r²SCAN+rVV10 single point, 3 runs (2 atoms, 3,136 k-points): 5 s each on 4 vCPUs (AMD EPYC), summing to 15 s.", "r²SCAN+rVV10 single point, 10 runs: from 26 s (98 atoms, 4×4×4 k-mesh) to 2.4 min (97 atoms, 4×4×4 k-mesh, spin-polarised) on 16 vCPUs, summing to 12 min.", "r²SCAN+rVV10 relaxation in a fixed cell, 14 runs (3×3×3 k-mesh): from 31 s (98 atoms, 5 steps) to 2.9 min (97 atoms, spin-polarised, 11 steps) on 16 vCPUs, summing to 18 min.", "Together these used 8.1 vCPU-hours.", "Its runs, timed or not, include those on the perfect crystal, but not any shared ones behind its elements' energies and its competing phases."]}}